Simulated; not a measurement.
{"formula": "Fr2RbCoF6", "space_group": "Immm", "property": "relaxed structure and formation energy", "method": {"name": "r²SCAN+U (U = 2.3 eV on Co)", "program": "dft", "known_error": "On oxides and halides with a U in our tests, it missed measured formation enthalpies by 0.03 eV per atom and volumes by 1% on average."}, "notes": ["DFT took every step of the relaxation. No distortion of lower symmetry was looked for, except any that an order of spins or orbitals brings, so the crystal may be unstable against one.", "The values with spin–orbit coupling rest on a further run, with no atom moved and the spins started along c. All the others leave it out.", "The hull is built from a list of measured and predicted phases of these elements, in the same method. Most of those were relaxed by a learned potential and then loosely by DFT, which in a few left the potential's cell as it was.", "The energies of the metals with a U, and of O₂, F₂ and Cl₂, each have a shift that is fitted to measured formation enthalpies.", "In our tests on fluorides of Cr and Co, the method favoured the metal's higher valence by about 0.2 eV per metal atom, which bears on the energy above the hull.", "A label such as F1 counts that element's sites, in the structure's order.", "The formation energy is relative to bcc Fr (a calculated form, as the solid has never been made), bcc Rb, Co's fitted energy and F₂'s fitted energy.", "Our list of phases has no other structure of this formula, so none was compared.", "Nearly all the compounds of Fr from which the hull is built are copies of like elements' compounds, so a missing competing phase is likelier than usual.", "Francium has no stable isotope, so this crystal is radioactive.", "Its gap is called direct or indirect in the zone of the magnetic cell, which is twice as large as the crystal's primitive cell and folds its bands.", "In our tests on five chlorides and bromides, the gap in r²SCAN with a U was up to 1.5 eV too narrow. We have tested no fluoride, whose gap may be several eV too narrow.", "r²SCAN+U can choose the wrong magnetic order, or give one to a crystal that really has none.", "With a U, an order of the d orbitals can distort a crystal far more than it really does."], "caution": "Some of these results are doubtful; see the notes after them.", "values": {"formation_energy_eV_per_atom": -2.725, "energy_above_hull_meV_per_atom": 0, "band_gap_eV": 2.49, "gap_is_direct": false, "least_direct_gap_eV": 2.52, "density_g_per_cm3": 5.88, "volume_Å3_per_atom": 19.88, "magnetic_order": "antiferromagnetic", "kind_of_order_is_decided_in_this_method": false, "net_moment_μB_per_formula_unit": 0.0, "formation_energy_with_spin_orbit_eV_per_atom": -2.725, "band_gap_with_spin_orbit_eV": 2.45, "dimensions_of_bonding": 3, "is_polar": false, "nearest_neighbours_Å": {"Co–F": 1.92, "Rb–F": 2.7, "Fr–F": 3.28}, "neighbours": {"Fr": "12 F at 3.28 to 3.31 Å [distorted FrF₁₂ cuboctahedron]", "Rb": "6 F at 2.70 Å [RbF₆ octahedron]", "Co": "6 F (4 at 1.92 and 2 at 1.95 Å) [CoF₆ octahedron]", "F1": "1 Co at 1.95 Å, 1 Rb at 2.70 Å and 4 Fr (2 at 3.28 and 2 at 3.30 Å)", "F2": "1 Co at 1.92 Å, 1 Rb at 2.70 Å and 4 Fr (2 at 3.29 and 2 at 3.31 Å)"}, "shortest_distances_of_other_pairs_Å": {"Fr–Co": 4.0}, "lowest_mixture_of_other_formulas": [{"formula": "Fr3CoF6", "space_group": "Fm-3m", "share_of_atoms": 0.667, "formation_energy_eV_per_atom": -2.668, "structure_is_by_analogy": true}, {"formula": "Rb3CoF6", "space_group": "P-1", "share_of_atoms": 0.333, "formation_energy_eV_per_atom": -2.726, "structure_is_from": "OQMD"}], "energy_above_that_mixture_meV_per_atom": -38}, "structure": {"cell": {"a": 6.514, "b": 6.555, "c": 9.312}, "sites": [["Fr", "4i", 0, 0, 0.2507], ["Rb", "2b", 0, 0.5, 0.5], ["Co", "2d", 0.5, 0, 0.5], ["F", "4j", 0.5, 0, 0.2901], ["F", "8n", 0.2049, 0.2902, 0]], "relaxed_in": "r²SCAN+U (U = 2.3 eV on Co)", "before_relaxation": {"source": "a guess, made by putting other elements into another crystal's structure, with its cell estimated from like compounds, by learned potentials and a fit to DFT's volumes", "space_group": "Fm-3m", "cell": {"a": 9.178}, "sites": [["Fr", "8c", 0.25, 0.25, 0.25], ["Rb", "4a", 0, 0, 0], ["Co", "4b", 0.5, 0.5, 0.5], ["F", "24e", 0.2946, 0, 0]]}}, "notes_on_the_results": {"notes": ["The lowest orders that were compared lie within 1 meV per magnetic atom of each other, so in this method the crystal would order only below about 10 K, if at all, unless other pairs of spins couple more strongly.", "The crystal's structure is within 0.1 Å of space group Fm-3m.", "The crystal's relaxation began in space group Fm-3m with 10 atoms in the primitive cell, and didn't keep that symmetry.", "The magnetic order is undecided, since the lowest states are too close to rank with confidence.", "Occupations of the d shells' natural orbitals, out of 1 for each spin, with U = 2.3 eV on Co: Co, majority 1.00 × 3, 0.99 × 2 and minority 1.00, 0.28, 0.24, 0.11, 0.10.", "The electrons with a U may settle in several states, and this is the lowest that a search found in this cell. The orbitals with a U have less symmetry than the starting structure, and the atoms were free to follow."]}, "run_times": {"relaxation_and_ground_state": ["r²SCAN+U single point, 19 runs: from 11 s (10 atoms, 3×3×3 k-mesh, light settings) to 54 s (20 atoms, 24 k-points, spin-polarised, light settings) on 4 vCPUs, summing to 11 min.", "r²SCAN+U search for the lowest filling of the orbitals, 3 runs (spin-polarised, light settings): from 21 s (20 atoms, 9 k-points) to 6.4 min (10 atoms, 16 k-points) on 4 vCPUs, summing to 8.5 min.", "r²SCAN+U relaxation, 5 runs (10 atoms): from 87 s (48 k-points, spin-polarised, 4 steps) to 13 min (48 k-points, spin-polarised, 15 steps) on 4 vCPUs, summing to 20 min.", "r²SCAN+U relaxation, 2 runs (spin-polarised, 2 steps): 33 s (10 atoms, 200 k-points) and 52 s (20 atoms, 108 k-points) on 16 vCPUs.", "r²SCAN+U single point with band energies, 3 runs (20 atoms, spin-polarised): from 25 s (108 k-points, bands at 23 k-points) to 41 s (108 k-points, bands at 62 k-points) on 16 vCPUs, summing to 93 s.", "r²SCAN+U+SOC single point with band energies (20 atoms, 18 k-points, bands at 10 k-points): 1.9 min on 16 vCPUs (AMD EPYC).", "Together these used 3.9 vCPU-hours."]}}